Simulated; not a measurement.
{"formula": "Rb2K3TeO6", "space_group": "C2/m", "property": "magnetic ground state among collinear orders", "method": {"name": "r²SCAN", "program": "dft", "known_error": "On oxides and halides that come out as metals without a U in our tests, it told rightly whether a magnet has a net moment or is an antiferromagnet in 25 of 44, and gave moments to 32 of 38 that have no magnetic order. Its competing phases and elements may have used any of our builds. Put on one zero, their energies agreed within 0.13 meV per atom in nine of ten, but about one magnetic run in fifty ended in another state."}, "notes": ["The moments are spins alone, and a site's is that within a sphere whose radius is about 0.4 of its atom's shortest bond.", "A label such as O1 counts that element's sites, in the structure's order.", "The values with spin–orbit coupling rest on a further run, with no atom moved and the spins started along c. All the others leave it out.", "Without a U, r²SCAN can turn an insulating oxide or halide with moments into a metal.", "r²SCAN can give a metal moments that are too large, or that the real one lacks, and can choose the wrong order."], "caution": "Some of these results are doubtful; see the notes after them.", "values": {"magnetic_order": "ferromagnetic", "kind_of_order_is_decided_in_this_method": false, "net_moment_μB_per_formula_unit": 1.0, "magnetisation_T": 0.052, "site_moments_μB": {"O1": 0.16, "O2": 0.15}, "spin_polarisation_at_fermi_level_percent": -100, "whole_band_gap_of_the_insulating_spin_eV": 2.91, "with_spin_orbit": {"sizes_of_spin_moments_μB": {"O": 0.15}, "net_spin_moment_μB_per_formula_unit": 1.0}, "without_it_on_the_same_k_points": {"sizes_of_spin_moments_μB": {"O": 0.15}, "net_spin_moment_μB_per_formula_unit": 1.0}, "list_of_orders": [{"order": "parallel spins", "energy_meV_per_magnetic_atom": 0}, {"order": "spins opposed in none of the O1–O1 pairs at 3.73 Å and all of the O2–O2 pairs at 4.21 Å (0.2 μB on only 1/3 of the O)", "energy_meV_per_magnetic_atom": 1.7}, {"order": "spins opposed in all of the O1–O1 pairs at 3.73 Å and none of the O2–O2 pairs at 4.21 Å (0.2 μB on only 1/3 of the O)", "energy_meV_per_magnetic_atom": 2.2}]}, "structure": {"cell": {"a": 6.746, "b": 11.491, "c": 6.295, "beta": 112.39}, "sites": [["Rb", "4g", 0, 0.1665, 0], ["K", "2c", 0, 0, 0.5], ["K", "4h", 0, 0.3374, 0.5], ["Te", "2b", 0, 0.5, 0], ["O", "4i", 0.3282, 0, 0.187], ["O", "8j", 0.1842, 0.3803, 0.1994]], "relaxed_in": "r²SCAN", "starting_structure": "a calculated one from the Alexandria database"}, "ground_state": {"method": "r²SCAN", "program": "dft", "energy_above_hull_meV_per_atom": 81}, "notes_on_the_results": {"notes": ["By their coarse meshes of k-points, the list's energies can be several meV off.", "The polarisation is averaged over about 0.1 eV, and is negative since it favours the minority spin.", "The magnetic order is undecided, since the lowest states are too close to rank with confidence. One of them has opposed spins and no net moment, and the values are for another.", "This is the lowest state found from 27 collinear starts. The list's distances and energies, per O, are from rougher runs with fewer k-points, on the structure relaxed from parallel spins. With the full k-points, and relaxed only where that promised a gain, the best other state lies 1.7 meV per O higher. The list leaves out further states, from +3.2 up.", "The ground state's Fermi level lies about 0.1 eV below a gap of about 2.5 eV, with 1 hole between them for every 12 atoms. It is a half-metal, with its gap in the majority spin."]}}